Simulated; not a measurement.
{"formula": "Ca2GdRuO6", "space_group": "Pc", "property": "Mössbauer parameters", "of": {"nucleus": "155Gd"}, "method": {"name": "r²SCAN", "program": "dft", "known_error": "In our tests its isomer shifts missed 17 measured ones by 0.02 mm/s on average, of a range of 0.7."}, "notes": ["The parameters are for atoms at rest. Velocities are for the γ ray of 86.5 keV. The coupling is eQVzz, for the ground level's tabulated quadrupole moment Q of +1270 mb (Stone, IAEA, INDC(NDS)-0833, 2021).", "The isomer shift is against a source in SmPd₃, from the density at the nucleus by a straight line that is fitted to the measured shifts of 17 sites. Thirteen of those sites are in closely related silicides, and none is in an oxide. In our tests on three metals, Vzz was 0.4 to 1.6 times the measured one.", "Spin–orbit coupling is left out, which can move the gradients at and beside Gd. In our tests it moved some heavy elements' by next to nothing, and Bi's in Bi₂Se₃ by over half.", "The gradients are those of the magnetic state, whose order, uneven filling of the orbitals or slight distortion can give a site a gradient or an asymmetry that the structure's symmetry forbids.", "The remaining notes are on the crystal's structure and ground state.", "r²SCAN can choose the wrong magnetic order, or give one to a crystal that really has none."], "caution": "The crystal's structure or ground state is in some doubt; see the notes after the results.", "structure": {"cell": {"a": 5.499, "b": 5.825, "c": 9.692, "beta": 124.65}, "sites": [["Ca", "2a", 0, 0.1897, 0], ["Ca", "2a", 0.2644, 0.2433, 0.7463], ["Gd", "2a", 0.5293, 0.3159, 0.491], ["Ru", "2a", 0.7631, 0.2492, 0.2456], ["O", "2a", 0.1201, 0.1943, 0.4735], ["O", "2a", 0.4191, 0.3079, 0.0183], ["O", "2a", 0.5279, 0.0779, 0.3029], ["O", "2a", 0.6606, 0.4743, 0.819], ["O", "2a", 0.8517, 0.0364, 0.6727], ["O", "2a", 0.9957, 0.4322, 0.1932]], "relaxed_in": "r²SCAN", "starting_structure": "a guess, made by putting other elements into another crystal's structure, and relaxing or resizing it with learned potentials"}, "values": {"sites": {"Gd": {"isomer_shift_mm_per_s": 0.53, "quadrupole_coupling_mm_per_s": -8.07, "Vzz_1e21_V_per_m2": -18.3, "asymmetry": 0.8, "Vzz_axis": "towards a neighbouring O"}}}, "ground_state": {"method": "r²SCAN", "program": "dft", "energy_above_hull_meV_per_atom": 0, "magnetic_order": "antiferromagnetic"}, "notes_on_the_results": {"notes": ["No hyperfine field is given, since in our tests at Eu and Gd its contact part was 3 to 8 times the whole measured field.", "The remaining notes are on the crystal's structure and ground state.", "Without a U, the gap in r²SCAN of a compound with moments on an open d shell can be several times too narrow.", "The ground state leaves out spin–orbit coupling, which is strong on Ru, and can change or remove the moments, and with them the order and any gap."]}, "run_times": {"this_property": ["r²SCAN single point with electric field gradients (20 atoms, 150 k-points, spin-polarised): 2.7 min on 16 vCPUs (Intel Xeon)."]}}